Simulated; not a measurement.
{"formula": "ZrSnF6", "space_group": "P2/c", "property": "point defect", "of": {"defect": "Sn on Zr's site"}, "method": {"name": "DD-RSH-CAM supercell at one k-point, with the atoms held where r²SCAN+rVV10 left them after a search in PBEsol, and corrected for its size", "program": "VASP 6.6.1, with our DFT code for the band gap and the permittivities, and pydefect 0.10.1 for the correction"}, "notes": ["Charges from +2 to −2 were calculated, in a supercell of 96 atoms whose images lie 10.3 Å apart. There, at one mean-value k-point, away from Γ, VASP relaxed 18 defect structures with PBEsol, and then, with r²SCAN+rVV10, the best at each charge that the defect held. A relaxation stops, often at its first step in the second functional, once it is predicted to gain under 4 meV more in the first or 8 meV in the second, and that gain is counted. One that runs out of steps may have up to 50 meV left. The size correction (after Kumagai and Oba) uses a static permittivity of 10 to 26 by axis.", "An electron that might trap itself beside it wasn't sought. This Sn has no valence electron left to give once the defect's charge is 0, so at +2 the further holes are on the host's atoms. Only the nearest neighbours are listed, so longer bonds may be left out.", "The remaining notes are on the crystal's structure and ground state.", "The gap of a halide in r²SCAN+rVV10 is typically 25 to 35% too narrow, by our tests."], "caution": "Some of these results are doubtful; see the notes after them.", "structure": {"cell": {"a": 6.614, "b": 5.128, "c": 7.319, "beta": 120.01}, "sites": [["Zr", "2e", 0, 0.02, 0.25], ["Sn", "2f", 0.5, 0.5294, 0.25], ["F", "4g", 0.1074, 0.1955, 0.0262], ["F", "4g", 0.2351, 0.3075, 0.4157], ["F", "4g", 0.3083, 0.1689, 0.8099]], "relaxed_in": "r²SCAN+rVV10", "starting_structure": "a measured one from the Crystallography Open Database"}, "values": {"host_band_gap_eV": 6.57, "stable_charges": null, "transition_levels": [{"charges": "+2/0", "above_valence_band_eV": null, "below_conduction_band_eV": null}, {"charges": "0/-2", "above_valence_band_eV": 3.82, "below_conduction_band_eV": 2.75}]}, "ground_state": {"method": "r²SCAN+rVV10", "program": "our DFT code", "energy_above_hull_meV_per_atom": 0, "magnetic_order": "none"}, "notes_on_the_results": {"notes": ["VASP then ran DD-RSH-CAM on six of the defect's structures and on the perfect cell, with the atoms held. Those are the states that were stable in r²SCAN or might become so, and the hybrid hasn't tested any other charge. The valence-band top is the perfect cell's highest level, moved by r²SCAN's step from its k-point to the true top, and the gap of 6.6 eV is DD-RSH-CAM's by our DFT code. These values leave out spin–orbit coupling, which narrows the ground state's gap by 0.04 eV. DD-RSH-CAM's share of exact exchange falls from 100% at short range to 32% at long range, which is the inverse of the crystal's electronic permittivity, and is half way between at 0.4 Å. Where a band edge is made of d levels whose shell isn't full, DD-RSH-CAM's gap can be far too wide: by 1 to 3 eV in the monoxides from MnO to NiO (Liu et al., 2020, J. Phys.: Condens. Matter 32, 015502). In our tests it is 0.7 eV too wide in TiO₂, whose shell is empty, and in LiCoO₂, whose cobalt has no moment, it is 6.5 eV where HSE06 gives 4.2.", "The study in r²SCAN has these doubts. A hole traps itself beside it by 1.17 eV, and in the perfect crystal by 1.16 eV, so the defect hardly binds it, and the energy and levels at a charge of +1 aren't counted. Whether a charge more positive than 0 is stable isn't known, since that turns on an energy that this method can't give. The hybrid ran only on its structures, so a level beside a charge of +1 isn't settled here either.", "As the Fermi level rises through the gap, the defect's charge seems to go from +2 to 0, then −2. (+2/0) isn't settled, and came out 1.86 eV above the valence-band top and 4.72 eV below the conduction-band bottom. It takes more than one electron at once (negative U), and there the charge +1 lies 0.56 eV higher. (0/−2) lies 3.82 eV above the valence-band top and 2.75 eV below the conduction-band bottom. It takes more than one electron at once (negative U), and there the charge −1 lies 0.64 eV higher.", "Counting from the valence-band top, the study from r²SCAN+rVV10's energies, in HSE06's gap of 5.0 eV, has (+2/+1) unsettled at 0.31 eV; (+1/0) at 1.17 eV; (0/−2) at 2.82 eV. That puts (+1/0) 3.86 eV and (0/−2) 2.21 eV below HSE06's conduction-band bottom. That study's energy at a charge of +1 isn't plain r²SCAN's, whose self-interaction tends to spread a carrier. The trapped hole's energy is taken from its orbital, as calculated in the same structure without that carrier. Not all of that study's levels are settled.", "At a charge of 0, it has 8 F at 2.01 to 2.29 Å, where Zr had 8 F at 2.04 to 2.27 Å. At a charge of −2, it has 8 F at 2.33 to 2.54 Å, where Zr had 8 F at 2.04 to 2.27 Å. At a charge of +2, it has 8 F at 1.99 to 2.30 Å, where Zr had 8 F at 2.04 to 2.27 Å, and one F atom has moved 2.2 Å towards the defect's site.", "At a charge of +2, DD-RSH-CAM leaves a force of 1.6 eV/Å, net of any in the perfect cell, on an atom, so that state might gain up to some tenths of an eV by relaxing. With self-interaction taken out, the study in r²SCAN traps a hole 1.17 eV from the valence-band top, at a charge of +1. Methods can differ by half an eV or more on such a carrier, even on one structure.", "The remaining notes are on the crystal's structure and ground state.", "Only estimates put some other structures of this formula higher, so one may still be lower. They rest partly on a stored DFT result in our DFT code's r²SCAN, shifted by a fit to the scale of our DFT code's r²SCAN+rVV10, and partly on a structure that a learned potential relaxed, and DFT didn't."], "on_the_method": {"known_error": "This sort of defect wasn't checked systematically, but donors' levels deeper than 0.1 eV were 0.4 eV from measured ones on average, and anion vacancies' 0.2 eV."}}, "run_times": {"this_property": ["Our DFT code, r²SCAN DFPT permittivity and Born charges with their ground state (16 atoms, 48 k-points, further k-points of its own for the field's response): 11 s on 16 vCPUs (AMD EPYC).", "Our DFT code, RPA@r²SCAN dielectric matrix at one q-point with its ground state (16 atoms, 4 k-points, 897 empty bands, 150 eV screening cutoff): 22 s on 16 vCPUs (AMD EPYC).", "Our DFT code, DD-RSH-CAM single point (16 atoms, 30 k-points): 46 s on 16 vCPUs (AMD EPYC).", "Our DFT code, DD-RSH-CAM's screened stand-in single point with band energies (16 atoms, 30 k-points, bands at 2 k-points): 61 s on 16 vCPUs (AMD EPYC).", "Our DFT code, r²SCAN single point (16 atoms, 48 k-points): 8 s on 4 vCPUs (AMD EPYC).", "Our DFT code, r²SCAN single point (16 atoms, 180 k-points): 6 s on 16 vCPUs (AMD EPYC).", "Our DFT code, r²SCAN single point with band energies (16 atoms, 48 k-points, bands at 103 k-points): 12 s on 16 vCPUs (Intel Xeon).", "Our DFT code, r²SCAN single point with band energies, 2 runs (16 atoms, 48 k-points): 11 s (bands at 18 k-points) and 12 s (bands at 33 k-points) on 4 vCPUs (AMD EPYC).", "Our DFT code, HSE06 single point with band energies (16 atoms, 30 k-points, bands at 2 k-points): 53 s on 16 vCPUs (AMD EPYC).", "Our DFT code, r²SCAN single point with band energies (16 atoms, 96 k-points, bands at 4 k-points): 9 s on 4 vCPUs (AMD EPYC).", "Our DFT code, r²SCAN DFPT Γ-point phonons, permittivity and Born charges with their ground state (16 atoms, 48 k-points, further k-points of its own for the field's response): 30 s on 16 vCPUs (AMD EPYC).", "pydefect, finite-size charge corrections, 29 runs: 2 to 3 s each on 4 vCPUs (Intel Xeon), summing to 60 s.", "Its runs, timed or not, include those on the perfect crystal, and the semilocal search for the defect's structures."]}}